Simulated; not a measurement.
{"title": "The resistivity that dilute H adds to Ta", "method": "Plane-wave PAW DFT in our DFT code, at 570 eV with a Fermi–Dirac smearing of 0.1 eV. In a small cell of 64 sites, r²SCAN relaxed each defect from one or more shaken starts with no symmetry, and the lowest end was searched for lower electronic and magnetic states in each functional but LAK, which is run without spin, and only where r²SCAN finds no moment. A moment that gains under 0.01 eV is dropped. That form, and up to two within 0.2 eV of it, were then relaxed with their symmetry held in a large cell of 216 sites at the crystal's own lattice, which chose between them. The resistivity is that of a lone defect in the infinite metal, to all orders in the large cell's self-consistent potential (on 3×3×3 k-points), and is averaged over its equivalent sites and orientations. One at.% is one defect for each 100 of the crystal's atoms. PBEsol, RPBE and LAK take the same structure, scaled to their own volume of the crystal. It's the cold, dilute limit, with no phonons, clusters or Kondo effect, and with no spin–orbit coupling unless that is named.", "our tests": "In our r²SCAN tests on about ten symmetric defects in six good metals, a denser mesh or a smearing of 0.04 eV changed the resistivity by at most 2%, and a cell of half the size by at most 4% (or 5% for one very weak scatterer). On 28 impurities' places, about twice as many fresh starts of the same kinds found nothing lower by more than about 0.01 eV, but other kinds of start often did. The functionals' spread is no bound on the error. Every guest between the sites also had a separate search, which began with it in a host atom's place. That found a lower form for about one in twelve, all in compounds, and their records give that form or tell of it. About half of all the guests between the sites also had a wider search in VASP, which led to a form lower than ours for about 4% of them, so some of the rest probably have one too. Where H, B, C, N, O, F, P, S, Cl or Ar stands for a host atom, it was also searched from farther off that site. That found a lower form or pair at about one site in five, as their records say. Other guests had that search only in a few roomy hosts. About 600 of the searched sites also had a wider search in VASP, which led to a still lower form or pair at about 4% of them, so some of the rest probably have one too.", "lab check": "This method passed its lab check on elemental metals. The main method differed from the measured residual resistivities of 67 solutes and vacancies, in 12 elemental metals, by 30% on average, where our limit for passing is 35%. The 6 vacancies were off by a factor of 1.6 on average (5 too high), and the 12 solutes in cobalt by a factor of 1.6 on average (11 too low). The worst was a magnetic solute, too low by a factor of 4.9 in r²SCAN, but within a quarter in three other functionals. The main method differed from 6 less certain values, among them Ru's only two, by a factor of 2.3 on average. We found no measurement for Rh, Ir or a compound.", "host": {"formula": "Ta", "structure": "bcc", "space group": "Im-3m (229)", "a, b and c in r²SCAN, Å": [3.305, 3.305, 3.305]}, "defects": [{"defect": "H between the sites", "the added resistivity in the dilute limit, in µΩ·cm per at.%, as a mean over directions": {"r²SCAN": 0.685, "PBEsol": 0.641, "RPBE": 0.68, "LAK": 0.737}, "the methods' range, as % of their mean": 14, "that resistivity from the small cell, in r²SCAN": {"relaxed": 0.694, "relaxed, with spin–orbit coupling": 0.717}, "the relaxed defect, in r²SCAN": {"nearest atoms' distances from it, Å (and those of their sites in the perfect crystal)": ["4 Ta at 1.91 (1.85)"], "largest move of a host atom, Å": 0.07, "swelling of the crystal at a fixed number of sites, Å³, from the stress": 2.9, "Bader charge, e": -0.73}, "search": {"starts": 4, "of which ended in this form": 4}}, {"defect": "H bound to a vacancy on the Ta site", "the added resistivity in the dilute limit, in µΩ·cm per at.%, as a mean over directions": {"r²SCAN": 5.87, "PBEsol": 5.44, "RPBE": 5.81, "LAK": 6.84}, "the methods' range, as % of their mean": 23, "that resistivity from the small cell, in r²SCAN": {"relaxed": 5.97, "with the host's atoms left on their sites": 5.03, "relaxed, with spin–orbit coupling": 6.13}, "the relaxed defect, in r²SCAN": {"nearest atoms' distances from it, Å (and those of their sites in the perfect crystal)": ["1 Ta at 1.92 (1.85)", "4 Ta at 2.26 (2.35)"], "largest move of a host atom, Å": 0.14, "distance from the site's middle, Å": 1.45, "swelling of the crystal at a fixed number of sites, Å³, from the stress": -6.5, "Bader charge, e": -0.6}, "search": {"starts": 4, "of which ended in this form": 4}}], "where it sits": {"about": "Each place's energy over the lowest one's, in eV, with any host atom that it replaces returned to the crystal. Vibrations are left out, and this doesn't say how much dissolves.", "between the sites": {"r²SCAN": 0.0, "PBEsol": 0.0, "RPBE": 0.0}, "bound to a vacancy on the Ta site": {"r²SCAN": 2.82, "PBEsol": 2.8, "RPBE": 2.6}}, "series": ["The resistivity of H between the sites in conductors for wiring", "The resistivity of foreign atoms between the sites of Ta", "The resistivity of H in place of an atom in conductors for wiring", "The resistivity of foreign atoms on the Ta site of Ta"], "structures, in r²SCAN": {"crystal": {"primitive vectors, Å": [[-1.6527, 1.6527, 1.6527], [1.6527, -1.6527, 1.6527], [1.6527, 1.6527, -1.6527]], "atoms, Å": ["Ta 0 0 0"], "supercell, in primitive vectors": [[6, 0, 0], [0, 6, 0], [0, 0, 6]]}, "H between the sites": {"place in the crystal, Å": [1.653, 0.826, 0.0], "nearest atoms, from there": ["H 0 0 0", "Ta -1.709 -0.862 0", "Ta 0 0.862 -1.709", "Ta 1.709 -0.862 0", "Ta 0 0.862 1.709", "Ta 0 -2.503 1.664", "Ta -1.664 2.503 0", "Ta 1.664 2.503 0", "Ta 0 -2.503 -1.664", "Ta 3.309 0.827 -1.651", "Ta -3.309 0.827 -1.651", "Ta -3.309 0.827 1.651", "Ta -1.651 -0.827 3.309", "Ta 1.651 -0.827 3.309", "Ta 3.309 0.827 1.651", "Ta 1.651 -0.827 -3.309", "Ta -1.651 -0.827 -3.309", "Ta 0 4.137 -1.655", "Ta 0 4.137 1.655", "Ta -1.655 -4.137 0", "Ta 1.655 -4.137 0"]}, "H bound to a vacancy on the Ta site": {"place in the crystal, Å": [0.0, 0.0, 0.0], "nearest atoms, from there": ["H 0 1.452 0", "Ta -1.57 -1.574 1.57", "Ta 1.57 -1.574 1.57", "Ta 1.57 -1.574 -1.57", "Ta -1.57 -1.574 -1.57", "Ta 1.595 1.575 -1.595", "Ta -1.595 1.575 -1.595", "Ta -1.595 1.575 1.595", "Ta 1.595 1.575 1.595", "Ta 0 3.372 0", "Ta 0 -3.383 0", "Ta 3.385 0 0", "Ta -3.385 0 0", "Ta 0 0 3.385", "Ta 0 0 -3.385", "Ta 0 -3.282 3.281", "Ta 0 -3.282 -3.281", "Ta 3.281 -3.282 0", "Ta -3.281 -3.282 0", "Ta 0 3.283 -3.287", "Ta 3.287 3.283 0", "Ta -3.287 3.283 0", "Ta 0 3.283 3.287", "Ta -3.286 -0.001 3.286", "Ta 3.286 -0.001 3.286", "Ta 3.286 -0.001 -3.286", "Ta -3.286 -0.001 -3.286"]}}, "run_times": ["r²SCAN relaxation of the perfect crystal in our DFT code (1 atoms): 8 s on 8 vCPUs (AMD EPYC).", "r²SCAN relaxations from several starts, without symmetry, in our DFT code, 2 runs (64 to 65 atoms): 1,665 to 1,710 s each on 16 vCPUs (AMD EPYC).", "r²SCAN search for lower electronic states in our DFT code, in which at least one calculation stopped for want of memory: 902 s on 16 vCPUs (AMD EPYC).", "r²SCAN search for lower electronic states in our DFT code (65 atoms): 33 s on one H200.", "PBEsol stresses of the perfect crystal, for its volume, in our DFT code (1 atoms): 8 s on 8 vCPUs (AMD EPYC).", "PBEsol search for lower electronic states in our DFT code, 2 runs (64 to 65 atoms): 355 to 572 s each on 16 vCPUs (AMD EPYC).", "RPBE stresses of the perfect crystal, for its volume, in our DFT code (1 atoms): 8 s on 8 vCPUs (AMD EPYC).", "RPBE search for lower electronic states in our DFT code, 2 runs (64 to 65 atoms): 344 to 381 s each on 16 vCPUs (AMD EPYC).", "r²SCAN relaxation in our DFT code, in which at least one calculation stopped for want of memory, 2 runs: 217 to 254 s each on 16 vCPUs (AMD EPYC).", "r²SCAN relaxation in our DFT code, 2 runs (216 to 217 atoms): 22 to 36 s each on one H200.", "r²SCAN residual resistivity in our DFT code, in which at least one calculation stopped for want of memory, 2 runs: 152 to 176 s each on 16 vCPUs (AMD EPYC).", "r²SCAN residual resistivity in our DFT code, 2 runs (216 to 217 atoms): 34 s each on one H200.", "PBEsol residual resistivity in our DFT code, in which at least one calculation stopped for want of memory, 2 runs: 168 to 174 s each on 16 vCPUs (AMD EPYC).", "PBEsol residual resistivity in our DFT code, 2 runs (216 to 217 atoms): 29 s each on one H200.", "RPBE residual resistivity in our DFT code, in which at least one calculation stopped for want of memory, 2 runs: 137 to 155 s each on 16 vCPUs (AMD EPYC).", "RPBE residual resistivity in our DFT code, 2 runs (216 to 217 atoms): 31 s each on one H200.", "LAK stresses of the perfect crystal, for its volume, in our DFT code (1 atoms): 8 s on 8 vCPUs (AMD EPYC).", "LAK residual resistivity in our DFT code, in which at least one calculation stopped for want of memory, 2 runs: 101 to 102 s each on 16 vCPUs (AMD EPYC).", "LAK residual resistivity in our DFT code, 2 runs (216 to 217 atoms): 34 to 39 s each on one H200.", "r²SCAN residual resistivity in our DFT code, 3 runs (64 to 65 atoms): 97 to 154 s each on 16 vCPUs (AMD EPYC).", "r²SCAN+SOC residual resistivity in our DFT code, in which at least one calculation stopped for want of memory, 2 runs: 64 to 88 s each on 16 vCPUs (AMD EPYC).", "r²SCAN+SOC residual resistivity in our DFT code, 2 runs (64 to 65 atoms): 33 to 38 s each on one H200.", "r²SCAN single point on the perfect supercell in our DFT code, 2 runs (64 to 216 atoms): 75 to 133 s each on 16 vCPUs (AMD EPYC, Intel Xeon).", "PBEsol single point on the perfect supercell in our DFT code (216 atoms): 105 s on 16 vCPUs (AMD EPYC).", "RPBE single point on the perfect supercell in our DFT code (216 atoms): 124 s on 16 vCPUs (AMD EPYC).", "r²SCAN stresses of the perfect crystal, for its volume, in our DFT code (1 atoms): 9 s on 8 vCPUs (AMD EPYC).", "r²SCAN search for lower electronic states in our DFT code (64 atoms): 700 s on 16 vCPUs (AMD EPYC)."]}